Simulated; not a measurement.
{"formula": "MnP4", "space_group": "Cc", "property": "point defect", "of": {"defect": "Mn vacancy", "site": ["Mn", "4a", 0.2184, 0.2278, 0.2217]}, "method": {"name": "r²SCAN supercell at one k-point, searched from several starting structures in PBEsol, corrected for its size, and set against HSE06's band edges", "program": "VASP 6.6.1, with our DFT code for the band edges and the permittivity, and pydefect 0.10.1 for the correction", "known_error": "This sort of defect wasn't checked systematically, but donors' levels deeper than 0.1 eV were 0.4 eV from measured ones on average, and anion vacancies' 0.6 eV; formation energies were 0.5 eV off for Schottky and Frenkel pairs, nearly all in halides, and a like calculation of neutral oxygen vacancies was 0.8 eV off."}, "caution": "Some of these results are doubtful; see the notes after them.", "structure": {"cell": {"a": 5.096, "b": 10.503, "c": 10.859, "beta": 93.82}, "sites": [["Mn", "4a", 0, 0.1, 0], ["Mn", "4a", 0.2184, 0.2278, 0.2217], ["P", "4a", 0.0186, 0.1156, 0.7875], ["P", "4a", 0.0303, 0.4183, 0.7624], ["P", "4a", 0.1873, 0.4498, 0.9573], ["P", "4a", 0.1951, 0.2467, 0.4405], ["P", "4a", 0.2885, 0.0555, 0.5215], ["P", "4a", 0.3033, 0.2533, 0.021], ["P", "4a", 0.4135, 0.1199, 0.7113], ["P", "4a", 0.425, 0.4276, 0.6966]], "relaxed_in": "r²SCAN", "starting_structure": "a calculated one from the Materials Project"}, "values": {"host_band_gap_eV": 1.72, "stable_charges": [0, -1, -2], "further_charges_may_be_stable": true, "transition_levels": [{"charges": "0/-1", "above_valence_band_eV": null, "below_conduction_band_eV": null}, {"charges": "-1/-2", "above_valence_band_eV": 1.14, "below_conduction_band_eV": 0.58}], "formation_energy_with_fermi_level_at_valence_band_top_eV": {"0": null, "-1": 2.55, "-2": 3.7}, "formation_energy_with_fermi_level_in_mid_gap_eV": null, "growth_for_these_energies": {"favours_the_defect": "most", "chemical_potentials_from_elements_at_0_K_eV": {"Mn": -1.73}, "in_equilibrium_with": ["elemental P"]}, "opposite_growth": {"chemical_potentials_from_elements_at_0_K_eV": {"Mn": -0.91}, "in_equilibrium_with": ["solid MnP from the Materials Project"], "adds_to_formation_energy_eV": 0.82}, "unpaired_electrons": {"0": 1, "-1": 0, "-2": 1}}, "ground_state": {"method": "r²SCAN", "program": "our DFT code", "energy_above_hull_meV_per_atom": 0, "magnetic_order": "none"}, "notes_on_the_results": {"notes": ["Charges from +3 to −3 were calculated, in a supercell of 80 atoms whose images lie 10.2 Å apart. There, at one mean-value k-point, away from Γ, VASP relaxed 17 defect structures with PBEsol, and then, with r²SCAN, the best at each charge that the defect held. A relaxation stops, often at its first step in the second functional, once it is predicted to gain under 4 meV more in the first or 8 meV in the second, and that gain is counted. One that runs out of steps may have up to 50 meV left. The size correction (after Kumagai and Oba) uses a static permittivity of 20 to 23 by axis. Of two sites it is on the one that is lowest at a charge of +1, by 0.30 eV in PBEsol. Its other charges were started only there, and on another site its levels may differ.", "Aligned by the mean electrostatic potential, HSE06's valence-band top lies 0.72 eV below r²SCAN's, and its conduction-band bottom 0.25 eV above r²SCAN's, whose gap is 0.75 eV with the supercell's settings. Unless it is said below, a deep level stays put while those edges move, so its depth changes by that edge's shift.", "It isn't clear whether one of its orbitals shifts with a band edge from r²SCAN to HSE06, which leaves its acceptor level (between 0.20 and 0.92 eV above the valence-band top) and its level (−2/−3) unsettled.", "At a charge of 0, with one unpaired electron and 45% of the atoms' spin on one Mn, its 6 nearest P (at first 2.22 to 2.39 Å away) move about 0.05 Å outwards. At a charge of −1, its 6 nearest P (at first 2.22 to 2.39 Å away) move about 0.05 Å outwards. At a charge of −2, with one unpaired electron and 62% of the atoms' spin on one Mn, its 6 nearest P (at first 2.22 to 2.39 Å away) move by under 0.05 Å on average. At a charge of −3, its 6 nearest P (at first 2.22 to 2.39 Å away) move by up to 0.1 Å outwards and 0.1 Å inwards.", "At a charge of −1 the defect can capture a hole from the valence-band top, which frees 0.92 eV. Its luminescence isn't settled, since its level (0/−1) turns on whether one of its orbitals moves with a band edge, which is in doubt, so these numbers are only for information. The atoms then move, by 0.8 amu^½ Å in mass-weighted distance, and give 0.08 eV to phonons, so the emission peaks at 0.84 eV. They relax too little within the cell for the phonons' energy to be told from noise, but by a classical estimate the band is 0.16 eV wide at half its height at 300 K. As it came, that energy is 40 meV, for a Huang–Rhys factor of 2.1, which is only for information. The two states' parabolas cross 2.1 eV up, which is the classical barrier to capture without light. Any error in HSE06's gap passes into these energies.", "The energy at a charge of −3 turns on whether one of its orbitals shifts with a band edge from r²SCAN to HSE06, so neither that nor its levels are settled. Two or more of the vacancy's holes can bond the anions around it in many ways, and the search began from few of those. In our tests on cations' vacancies a wider one lowered some states by over 1 eV, and changed the stable charges of 25 of 38, mostly by adding a positive one low in the gap. So at the charges that hold that many holes the energy may be too high, and a stable charge or a level may be missing or wrong. Whether a charge more negative than −2 is stable isn't known, since that turns on an energy that this method can't give.", "These numbers aren't settled, and are only for information. With the Fermi level at the valence-band top, the formation energy came out at 1.63 eV at a charge of 0 and 5.34 eV at −3. Counted from the valence-band top, the runs put the level (0/−1) at 0.92 eV and the level (−2/−3) at 1.64 eV. In mid-gap the formation energy came out at 1.63 eV.", "Another form of this crystal is 1 meV per atom lower, so this one may be unstable to a distortion that this supercell can't hold.", "The remaining notes are on the crystal's structure and ground state.", "At its size, the gap in r²SCAN is typically 20 to 40% too narrow, by our tests, and can be under half the real one."]}, "run_times": {"this_property": ["Our DFT code, r²SCAN single point (20 atoms, 40 k-points): 15 s on 4 vCPUs (Intel Xeon 6975P-C).", "Our DFT code, HSE06 single point with band energies (20 atoms, 75 k-points, bands at 4 k-points): 14 min on 16 vCPUs (Intel Xeon).", "Our DFT code, r²SCAN single point with band energies (20 atoms, 75 k-points, bands at 4 k-points): 18 s on 4 vCPUs (Intel Xeon 6975P-C).", "Our DFT code, r²SCAN DFPT Γ-point phonons, permittivity and Born charges with their ground state (20 atoms, 144 k-points, further k-points of its own for the field's response): 8 s on one H100 GPU.", "pydefect, finite-size charge corrections, 19 runs: 2 to 5 s each on 4 vCPUs (AMD EPYC), summing to 50 s.", "Its runs, timed or not, include those on the perfect crystal, and any on an element, but not those behind its hull of competing phases."]}}